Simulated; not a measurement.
{"formula": "RhCuAl2", "space_group": "Cmme", "property": "orbital make-up of the electronic states", "method": {"name": "r²SCAN, with Löwdin's projections of the states", "program": "our DFT code", "known_error": "In our tests on 61 crystals, our DFT code and VASP agreed within 0.05 eV on a centre and 1 point on a share nine times in ten, but another choice of orbitals often changes a share by 10 to 60% of itself, and typically moves a centre by 0.1 eV, or by 0.3 for an early metal's d and 0.7 for a metal's p."}, "notes": ["Our DFT code projects the states on free atoms' orbitals, made orthogonal by Löwdin's method, and our own script averages over energy, so counts and shares are approximate.", "A shell's centre is the mean energy of the middle 80% of its filled states, over all its element's atoms, and its marks are the means around their 10% and 90% points. Its count includes its share of the bonds, so a formally empty shell has one too.", "Energies are from the Fermi level, and states are counted down to −12 eV, or −17 for Al 3p. A shell may have gaps between its marks, so its centre is a mean and needn't be a level. Weight in a distant band can pull a mark far out, and the centre too.", "Densities of states are of both spins, and are converged to about 5%, except beside narrow peaks and in dips. Those at the Fermi level are averaged over about 0.1 eV, so beside a steep edge they take in its tail.", "The rest of the states lies in shells that aren't named, such as most elements' outer s, or in no orbital, as between the atoms. Most metals' empty p shells aren't projected on, so their neighbours' counts and shares take in part of that weight."], "structure": {"cell": {"a": 5.076, "b": 8.07, "c": 5.146}, "sites": [["Rh", "4g", 0, 0.25, 0.3218], ["Cu", "4a", 0.25, 0, 0], ["Al", "4b", 0.25, 0, 0.5], ["Al", "4g", 0, 0.25, 0.8261]], "relaxed_in": "r²SCAN", "starting_structure": "a calculated one, made by putting other elements into a structure from the Materials Project or the Crystallography Open Database and relaxing it with the learned potential PET-OMat"}, "values": {"filled_shells": {"Rh 4d": {"electrons_per_atom": 8.5, "centre_eV": -3.66, "lower_mark_eV": -5.9, "upper_mark_eV": -2.0}, "Cu 3d": {"electrons_per_atom": 9.7, "centre_eV": -4.07, "lower_mark_eV": -5.3, "upper_mark_eV": -2.9}, "Al 3p": {"electrons_per_atom": 2.3, "centre_eV": -4.78, "lower_mark_eV": -8.6, "upper_mark_eV": -1.6}}, "states_at_the_fermi_level_per_eV_per_atom": 0.081, "mean_states_per_eV_per_atom_in_ranges_from_the_fermi_level": {"−1.5 to 0 eV": 0.16, "−0.3 to 0 eV": 0.058, "0 to 0.3 eV": 0.1, "0 to 1.5 eV": 0.28}, "shares_at_the_fermi_level_percent": {"Rh 4d": 44, "Al 3p": 38, "Cu 3d": 4, "the rest": 14}, "states_at_the_fermi_level_per_eV_per_atom_of_its_element": {"Rh 4d": 0.14, "Cu 3d": 0.013, "Al 3p": 0.062}}, "ground_state": {"method": "r²SCAN", "program": "our DFT code", "energy_above_hull_meV_per_atom": 0, "magnetic_order": "none"}, "notes_on_the_results": {"notes": ["Within 1.5 eV of the Fermi level the density of states, per eV and atom and averaged over about 0.1 eV, is highest (0.47) at the lower end of that range. Within 1.5 eV of the Fermi level it is lowest (0.040) at −0.35 eV."]}, "run_times": {"this_property": ["Our DFT code, r²SCAN single point with density of states (8 atoms, 448 k-points, 2,925-point k-mesh for the density of states): 14 s on 16 vCPUs (AMD EPYC)."]}}